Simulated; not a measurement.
{"formula": "CuPdP2O7", "space_group": "C2", "property": "electric field gradients and quadrupole couplings", "method": {"name": "r²SCAN+U (U = 3 eV on Cu)", "program": "dft", "known_error": "In our tests on 74 crystals, none a known magnet or with a U, 83 quadrupole couplings lay typically 10% from the measured ones, but small ones can be far off, and in four salts with nearly degenerate d orbitals Fe's Mössbauer splittings were mostly 1.6 to 3 times too large."}, "notes": ["The gradients are for atoms at rest. Vzz is the tensor's principal value of largest size. A coupling is the size of eQVzz/h, for the isotope's tabulated quadrupole moment Q (Stone, IAEA, INDC(NDS)-0833, 2021). A site's number counts its element's sites in the structure's order.", "The gradients are those of the magnetic state, whose order, uneven filling of the orbitals or slight distortion can give a site a gradient or an asymmetry that the structure's symmetry forbids. Where it makes a site's atoms differ, the largest is given. An NQR line leaves out the hyperfine field of that order, which would split it.", "The remaining notes are on the crystal's structure and ground state.", "In our tests on ten oxides and oxychlorides of divalent Cu, the gap in r²SCAN with a U missed measured ones by 0.4 eV on average, and was from 1.0 too narrow to 0.4 too wide.", "r²SCAN+U can choose the wrong magnetic order, or give one to a crystal that really has none.", "Where Cu is beyond divalent, the gap and the moments can be false: r²SCAN with a U gave both to LaCuO₃, whose films are paramagnetic metals (Wang et al., arXiv:2504.07369, 2025)."], "caution": "Some of these results are doubtful; see the notes after them.", "values": {"sites": {"Cu": {"Vzz_1e21_V_per_m2": -16.5, "asymmetry": 0.02, "Vzz_axis": "at 88° to its shortest bond (to O)", "isotope": "63Cu", "quadrupole_coupling_size_MHz": 87.9, "highest_NQR_line_MHz": 44.0}, "Pd": {"Vzz_1e21_V_per_m2": null}, "P": {"Vzz_1e21_V_per_m2": 5.53, "asymmetry": 0.51}, "O1": {"Vzz_1e21_V_per_m2": 14.6, "asymmetry": 0.19, "isotope": "17O", "quadrupole_coupling_size_MHz": 9.05, "highest_NQR_line_MHz": 2.7}, "O2": {"Vzz_1e21_V_per_m2": -10.2, "asymmetry": 0.89, "isotope": "17O", "quadrupole_coupling_size_MHz": 6.34, "highest_NQR_line_MHz": 1.71}, "O3": {"Vzz_1e21_V_per_m2": 10.7, "asymmetry": 0.29, "isotope": "17O", "quadrupole_coupling_size_MHz": 6.64, "highest_NQR_line_MHz": 1.96}, "O4": {"Vzz_1e21_V_per_m2": 10.7, "asymmetry": 0.83, "isotope": "17O", "quadrupole_coupling_size_MHz": 6.62, "highest_NQR_line_MHz": 1.8}}}, "structure": {"cell": {"a": 7.323, "b": 8.294, "c": 4.667, "beta": 111.88}, "sites": [["Cu", "2a", 0, 0, 0], ["Pd", "2a", 0, 0.3756, 0], ["P", "4c", 0.1834, 0.6813, 0.4181], ["O", "2b", 0, 0.6311, 0.5], ["O", "4c", 0.1396, 0.1819, 0.2677], ["O", "4c", 0.162, 0.8459, 0.2792], ["O", "4c", 0.2035, 0.546, 0.2124]], "relaxed_in": "r²SCAN+U (U = 3 eV on Cu)", "starting_structure": "a calculated one from the Open Quantum Materials Database"}, "ground_state": {"method": "r²SCAN+U", "program": "dft", "energy_above_hull_meV_per_atom": 36, "magnetic_order": "antiferromagnetic"}, "notes_on_the_results": {"notes": ["In 10²¹ V/m², Vzz comes out as −31.4 (asymmetry 0.11) at Pd. That isn't given as a value, since it's what is left of large parts that cancel, on which our codes have disagreed.", "By Löwdin's projections, Cu's d orbitals hold 9.19 electrons, and dxy + dx²−y² − (dxz + dyz)/2 − dz² is −0.72, with z along the axis of Vzz. These counts move charge from anions to cations, so they compare only between sites with like neighbours, and to about 0.03 electron. A positive imbalance makes Vzz more positive, but uneven p orbitals, which aren't counted, often outweigh it.", "Where the asymmetry is near 1, Vzz's sign and axis say little.", "The remaining notes are on the crystal's structure and ground state.", "The crystal's relaxation moved far from the starting structure.", "The crystal lies 36 meV per atom above another structure of this formula, one built by analogy with a form of HgPdP₂O₇, in space group C2/c.", "The electrons with a U may settle in several states, and this is the lowest that a search found in this cell."]}, "run_times": {"this_property": ["r²SCAN+U single point with electric field gradients (22 atoms, 144 k-points, spin-polarised): 38 s on 16 vCPUs (Intel Xeon).", "r²SCAN+U single point (22 atoms, 144 k-points, spin-polarised): 33 s on 16 vCPUs (Intel Xeon).", "Together these used 19 vCPU-minutes."]}}